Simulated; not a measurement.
{"material": "amorphous Mo₇₀B₃₀", "nominal_atomic_percent": {"B": 30.0, "Mo": 70.0}, "how_its_cells_were_made": "The learned potential PET-MAD-S 1.6 cooled 6 melts of about 100 atoms (starting temperature 3900 to 4200 K) at 110 K/ps, with its pressure corrected to DFT's, to 45% of their starting temperature, and then to 300 K in a few ps. VASP, in r²SCAN at one k-point, without spin, then relaxed each glass's atoms and volume at 0 K. So fast a quench leaves more disorder than a real glass has, and the composition may really crystallise or unmix.", "cell": "Number 6 of 6. One cell's values scatter about the glass's.", "atoms_in_the_cell": {"B": 30, "Mo": 70}, "structure": {"method": "A learned potential's quench, relaxed in r²SCAN by VASP.", "cubic_cell_side_angstrom": 10.92, "positions_angstrom": {"B": [[7.07, 10.43, 6.9], [9.97, 4.43, 8.28], [10.73, 6.58, 4.48], [5.37, 9.96, 7.76], [1.3, 2.13, 4.64], [2.23, 0.66, 5.1], [9.13, 0.73, 8.87], [4.65, 8.42, 7.25], [1.09, 0.89, 10.35], [1.07, 10.53, 0.84], [5.04, 10.31, 3.39], [4.56, 0.05, 9.05], [8.7, 8.6, 9.43], [2.59, 7.67, 3.12], [7.05, 8.14, 4.49], [2.01, 6.0, 8.51], [6.82, 5.89, 8.37], [3.88, 0.26, 2.47], [4.74, 7.65, 0.74], [1.18, 2.77, 2.78], [1.84, 4.31, 2.23], [6.93, 2.68, 6.78], [4.22, 5.61, 4.51], [8.19, 1.19, 2.86], [0.92, 9.7, 7.56], [6.49, 3.6, 10.54], [5.75, 3.33, 1.22], [7.27, 5.16, 5.02], [1.75, 5.16, 0.7], [7.18, 6.5, 3.98]], "Mo": [[9.07, 6.42, 0.72], [9.17, 7.79, 3.12], [5.5, 9.55, 5.49], [4.88, 7.78, 3.41], [5.97, 1.37, 2.32], [6.9, 8.23, 7.66], [5.36, 3.71, 5.6], [0.3, 7.88, 8.95], [2.92, 9.53, 4.48], [9.44, 9.68, 7.6], [8.11, 4.47, 6.92], [9.02, 6.64, 8.32], [0.24, 5.46, 10.01], [3.52, 5.9, 2.0], [9.88, 10.39, 2.45], [10.16, 10.35, 10.26], [8.55, 9.74, 5.19], [3.29, 0.46, 0.34], [4.47, 8.84, 9.57], [3.69, 2.68, 1.94], [5.58, 9.81, 0.98], [7.52, 2.29, 9.03], [10.57, 2.97, 6.32], [5.89, 4.75, 3.15], [2.48, 7.87, 7.35], [0.65, 8.81, 3.52], [2.23, 6.63, 4.92], [6.76, 7.5, 10.14], [10.13, 2.6, 9.69], [2.63, 2.4, 6.49], [5.61, 3.97, 8.35], [5.65, 6.62, 5.83], [5.48, 1.68, 10.44], [7.2, 9.87, 2.99], [1.99, 9.84, 9.62], [1.66, 2.9, 0.31], [0.14, 8.34, 0.7], [8.02, 0.7, 0.59], [10.53, 4.18, 1.47], [5.39, 5.33, 0.28], [0.47, 0.88, 8.1], [7.05, 10.48, 9.27], [7.79, 3.02, 4.41], [3.07, 3.83, 4.07], [0.29, 5.78, 6.83], [4.17, 1.25, 4.56], [8.62, 1.24, 6.8], [2.58, 7.09, 10.53], [0.21, 8.29, 6.0], [2.86, 9.0, 1.52], [0.58, 4.41, 4.31], [3.13, 10.48, 7.02], [10.49, 1.54, 1.24], [3.04, 1.75, 9.03], [4.57, 6.45, 8.51], [8.68, 6.99, 5.67], [10.08, 2.1, 3.79], [8.28, 4.69, 9.91], [6.72, 0.86, 4.91], [7.96, 3.28, 1.47], [3.21, 4.51, 9.91], [1.31, 3.73, 8.27], [6.78, 7.07, 1.87], [3.31, 5.01, 6.73], [8.31, 9.04, 0.69], [5.39, 1.22, 7.28], [1.7, 0.6, 2.85], [0.77, 6.45, 2.3], [9.01, 5.12, 3.46], [0.26, 0.03, 5.52]]}}, "density": {"method": "The volume that VASP's r²SCAN gave after the learned potential's quench.", "known_error": "Against 31 measured amorphous metals it was 3% high on average, and its root-mean-square error in a change was 9%.", "g_per_cm3": 8.98}, "resistivity": {"method": "Calculated by the Kubo–Greenwood formula, in r²SCAN without spin, by our plane-wave PAW DFT code, at 500 eV on a shifted 3×3×3 mesh. The formula's delta function is broadened to a half-width of 0.1 eV at 1/e of its height. The conductivity is averaged over the axes. The structure is VASP's relaxed one, with no thermal motion, so the temperature enters only by the Fermi function. Spin–orbit coupling, localisation beyond the cell, and a real sample's impurities, voids and surfaces are left out.", "known_error": "It narrowly missed our bar on 93 measured amorphous metals with under 40% of Mn, Fe and Co. It was about 10% low on average, and the root-mean-square error of the logarithm was 26% (32% among films), against 53% for one constant. By a split made afterwards, the 71 that are based on transition metals give 21% against 28%, with 83% of clearly different pairs in the right order, where our bar is 85%. All ten that measure over 300 µΩ cm came out at 0.4 to 0.7 of that. Only one of the 93 held nitrogen, and none was a boride or phosphide of an early transition metal.", "at_300_k_microohm_cm": 136.0, "at_other_broadenings_microohm_cm": {"0.05 eV": 142.0, "0.2 eV": 139.0, "0.4 eV": 132.0}, "notes_on_the_results": {"cautions": ["Among the checked alloys that were calculated at 100 to 200 µΩ cm, one constant did as well as this method (22%), so a small difference from another such alloy may not be real."]}}, "density_of_states": {"method": "Our sums over the same levels, in r²SCAN without spin, by our plane-wave PAW DFT code, each broadened by exp(−x²/s²) with s = 0.15 eV, and counting both spins.", "known_error": "It wasn't checked against measurements. A measured Sommerfeld coefficient is larger than the bare one, by the electrons' coupling to vibrations and spins.", "at_the_fermi_level_per_ev_and_atom": 0.55}, "run_times": ["r²SCAN ground state and Kubo–Greenwood sums in our DFT code (100 atoms): 170 s on 16 vCPUs (AMD EPYC)."]}